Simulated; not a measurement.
{"formula": "Bi6HfO8(PO4)2", "space_group": "C2", "property": "point defect", "of": {"defect": "interstitial H"}, "method": {"name": "r²SCAN supercell at one k-point, searched from several starting structures in PBEsol, corrected for its size, and set against HSE06's band edges", "program": "VASP 6.6.1, with our DFT code for the band edges and the permittivity, and pydefect 0.10.1 for the correction", "known_error": "Hydrogen's levels were 0.07 eV from measured ones on average in eight semiconductors, though in wide gaps it came out deep where a shallow state is also seen; formation energies were 0.5 eV off for Schottky and Frenkel pairs, nearly all in halides, and a like calculation of neutral oxygen vacancies was 0.8 eV off."}, "notes": ["Charges from +1 to −1 were calculated, in a supercell of 75 atoms whose images lie 11.3 Å apart. There, at one mean-value k-point, away from Γ, VASP relaxed ten defect structures with PBEsol, and then, with r²SCAN, the best at each charge that the defect held. A relaxation stops, often at its first step in the second functional, once it is predicted to gain under 4 meV more in the first or 8 meV in the second, and that gain is counted. One that runs out of steps may have up to 50 meV left. The size correction (after Kumagai and Oba) uses a static permittivity of 19 to 47 by axis.", "Only its likeliest places were calculated, so a lower one may have been missed. Only the nearest neighbours are listed, so longer bonds may be left out. In such a compound of Bi, HSE06's gap may be too wide as well as too narrow, and the levels' depths err with it. The edges' error also passes into the formation energies of charged states, and of those with a shallow or localised carrier.", "The remaining notes are on the crystal's structure and ground state.", "With spin–orbit coupling a gap in r²SCAN is usually too narrow, so it needn't be nearer the real one than the gap without."], "values": {"host_band_gap_eV": 4.11, "stable_charges": [1, -1], "transition_levels": [{"charges": "+1/-1", "above_valence_band_eV": 3.46, "below_conduction_band_eV": 0.65}], "formation_energy_with_fermi_level_at_valence_band_top_eV": {"+1": -1.63, "-1": 5.29}, "formation_energy_with_fermi_level_in_mid_gap_eV": 0.42, "growth_for_these_energies": {"favours_the_defect": "most", "chemical_potentials_from_elements_at_0_K_eV": {"H": -0.71}, "in_equilibrium_with": ["H₂ gas at 1000 K and 1 bar"]}}, "structure": {"cell": {"a": 15.581, "b": 5.458, "c": 11.429, "beta": 132.78}, "sites": [["Bi", "4c", 0.0089, 0, 0.3503], ["Bi", "4c", 0.1654, 0.4974, 0.6786], ["Bi", "4c", 0.1799, 0.5556, 0.0174], ["Hf", "2a", 0, 0.9827, 0], ["P", "4c", 0.1326, 0.4794, 0.2774], ["O", "2b", 0, 0.2493, 0.5], ["O", "2b", 0, 0.7638, 0.5], ["O", "4c", 0.0507, 0.6972, 0.166], ["O", "4c", 0.0683, 0.2427, 0.172], ["O", "4c", 0.1383, 0.4644, 0.4144], ["O", "4c", 0.1465, 0.7367, 0.8189], ["O", "4c", 0.1474, 0.2304, 0.8142], ["O", "4c", 0.1529, 0.9294, 0.058], ["O", "4c", 0.2486, 0.5017, 0.318]], "relaxed_in": "r²SCAN", "starting_structure": "a guess, made by putting other elements into another crystal's structure, and relaxing or resizing it with learned potentials"}, "ground_state": {"method": "r²SCAN", "program": "our DFT code", "energy_above_hull_meV_per_atom": 0, "magnetic_order": "none"}, "notes_on_the_results": {"notes": ["Aligned by the mean electrostatic potential, HSE06's valence-band top lies 0.53 eV below r²SCAN's, and its conduction-band bottom 0.22 eV above r²SCAN's, whose gap is 3.36 eV with the supercell's settings. These values leave out spin–orbit coupling, which narrows the ground state's gap by 0.35 eV. Unless it is said below, a deep level stays put while those edges move, so its depth changes by that edge's shift.", "The level (+1/−1) takes more than one electron at once (negative U), and there the charge 0 lies 0.65 eV higher by a hydrogen-like estimate.", "At a charge of +1, it has 1 O at 0.99 Å. At a charge of −1, it has 1 Hf at 1.93 Å, 1 Bi at 2.08 Å and 2 O at 2.25 to 2.30 Å.", "H₂ is taken as no richer than at 1000 K and 1 bar, and all else is at 0 K. Steam and hydrogen's other gaseous compounds are counted only as solids at 0 K, so in a crystal that hydrogen reduces easily the true formation energy is higher. With the Fermi level less than 1.63 eV above the valence-band top its energy is below zero, so it would form until it had pushed the Fermi level back.", "The remaining notes are on the crystal's structure and ground state.", "Without spin–orbit coupling, a wide gap in r²SCAN of an oxide of Bi is typically within about 10% of the measured edge of absorption."]}, "run_times": {"this_property": ["Our DFT code, r²SCAN single point (25 atoms, 24 k-points): 18 s on 4 vCPUs (AMD EPYC).", "Our DFT code, HSE06 single point with band energies (25 atoms, 24 k-points, bands at 1 k-point): 2.7 min on 16 vCPUs (AMD EPYC).", "Our DFT code, r²SCAN single point with band energies (25 atoms, 72 k-points, bands at 4 k-points): 15 s on 16 vCPUs (AMD EPYC).", "Our DFT code, r²SCAN DFPT Γ-point phonons, permittivity and Born charges with their ground state (25 atoms, 24 k-points, further k-points of its own for the field's response): 1.8 min on 16 vCPUs (AMD EPYC).", "Our DFT code, r²SCAN DFPT Γ-point phonons with their ground state (25 atoms, 120 k-points): 4.3 min on 16 vCPUs (AMD EPYC).", "pydefect, finite-size charge corrections, 10 runs: 2 to 3 s each on 4 vCPUs, summing to 25 s.", "Its runs, timed or not, include those on the perfect crystal, and any on an element, but not those behind its hull of competing phases."]}}